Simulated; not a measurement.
{"formula": "Ca2SnS4", "space_group": "Cmmm", "property": "Bader charges", "method": {"name": "r²SCAN+rVV10, with Bader's analysis of the density", "program": "our DFT code", "known_error": "In our tests on over 100 crystals, our DFT code's and VASP's mean charges of an element differed by 0.01 e in the median, and by about 0.3 e at most, in perchlorates, where our DFT code's match a calculation with all the electrons."}, "notes": ["Sites are numbered by element in the order of the structure's list, and are given only where an element's atoms differ by 0.05 e or more.", "A Bader charge is not an oxidation state: in a salt it's usually smaller, and in an alloy it also counts how the atoms share the space.", "Our own script averages the atoms' charges, and gives any maximum of the density on a bond between two like atoms of a non-metal or metalloid to those atoms.", "The values leave out spin–orbit coupling.", "The remaining notes are on the crystal's structure and ground state.", "The gap in r²SCAN+rVV10 is typically 20 to 30% too narrow, by our tests."], "caution": "The crystal's structure or ground state is in some doubt; see the notes after the results.", "structure": {"cell": {"a": 8.091, "b": 11.235, "c": 3.836}, "sites": [["Ca", "4e", 0.25, 0.25, 0], ["Sn", "2c", 0.5, 0, 0.5], ["S", "4g", 0.2807, 0, 0], ["S", "4j", 0, 0.2699, 0.5]], "relaxed_in": "r²SCAN+rVV10", "starting_structure": "a calculated one from the Materials Project"}, "values": {"mean_charges_e": {"Ca": 1.53, "Sn": 1.68, "S": -1.18}, "charges_of_unlike_sites_e": {"S1": -1.08, "S2": -1.29}, "mean_basin_volumes_Å3": {"Ca": 13.2, "Sn": 15.0, "S": 32.6}}, "ground_state": {"method": "r²SCAN+rVV10", "program": "our DFT code", "energy_above_hull_meV_per_atom": 31, "magnetic_order": "none"}, "notes_on_the_results": {"notes": ["The remaining notes are on the crystal's structure and ground state.", "Another structure of this formula, one from the Materials Project in space group Pbam, lies 13 meV per atom below the crystal.", "Another structure of this formula, one from the Materials Project in space group Pnma, lies 9 meV per atom below the crystal."]}, "run_times": {"this_property": ["Our DFT code, r²SCAN+rVV10 single point with Bader charges (7 atoms, 240 k-points): 12 s on 4 vCPUs (AMD EPYC)."]}}